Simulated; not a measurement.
{"step": "CHC(CF3)O* + O* → CC(CF3)O* + OH*", "face": "Ru(0001)", "about": "Part of a network of reactions for the thermal atomic layer deposition of Ru on itself. The slab was cut from the crystal at rev-vdW-DF2's lattice (a = 2.711, c = 4.276 Å), and is 6.4 Å thick, with its lowest 50% of atoms held. In rev-vdW-DF2's tests of this slab with Cl, CO and an adatom, a finer k-mesh than the energies' moved an energy of adsorption by up to 0.01 eV (0.5%), a wider cell (where the site was the same) by 0.01 eV (0.6%), and more held layers by 0.07 eV (3.3%), where the percentages are of those energies' mean size.", "method": "Plane-wave PAW DFT in our DFT code. rev-vdW-DF2 made the structures and vibrations, from starts that learned potentials proposed, and r²SCAN+rVV10, optB88-vdW and RPBE are single points on those structures. optB88-vdW is close kin to rev-vdW-DF2, so their agreement shows little, and RPBE has no dispersion, so it binds large fragments too weakly. A star marks what is adsorbed. Each fragment is alone in its cell on a clean face, where a film that grows is crowded and rough. Energies are electronic, with no zero-point energy unless they say so. The slab is Ru64, with its lowest 32 atoms held, in a cell of 1.02 nm² by 25 Å, with a dipole correction. Its k-mesh is 2×2 shifted for structures and 3×3 shifted for energies, which are extrapolated from a Gaussian smearing of 0.2 eV. Each energy had a search for lower electronic states. rev-vdW-DF2's also tested for a magnet, and the other methods have spin only where it found one. Wavenumbers are with the slab held still, so by the reduced mass the stretch of a bond to one of its atoms is too low, by up to about half where that atom is much the lighter. Reactants and products are each at their lowest found, and apart, from runs that aren't among those timed here. Atoms count as bonded within 1.22 times the sum of their covalent radii plus 0.1 Å, and hollows of different stacking aren't told apart.", "search": "The learned potential PET-MAD began 18 scans and 40 guesses with the bonds half made, and refined the lowest, which it also tried at 24 other places. Another learned potential climbed from 32 copies of the lowest tops. DFT tried 1 of the lowest paths, and a lower one may exist. Moves between sites and conformers are taken to be faster than the step. One calculator jumped between all these structures, which is the likely cause of any warning on its trajectory's energy.", "known_errors": ["Against 15 barriers of small molecules on Ru, Rh, Ir and NiAl, derived from measurements (three are those of functionals that match molecular beams, one of them RPBE), the mean absolute error was 0.41 eV (46% of the mean size) in rev-vdW-DF2, 0.50 (55%) in r²SCAN+rVV10, 0.35 (39%) in optB88-vdW and 0.16 (18%) in RPBE. On average rev-vdW-DF2 put the 7 from the gas 0.56 eV (77%) too low, the 5 splittings on the surface 0.29 eV (31%) too low and the 3 recombinations 0.28 eV (22%) too high. In rev-vdW-DF2, 29 differences between them of over 0.2 eV (0.87 on average) were 58% off, and 86% had the right sign. So rev-vdW-DF2 missed our pass mark (0.2 eV and 25%, with differences under 50% off and 85% right in sign). RPBE met it. Trends between faces are barely tested. No measured case had a halogen, a precursor or a large ligand, or was on Mo or a silicide.", "A random 162 steps were searched again on PET-MAD alone, about three times as hard and from another seed. In rev-vdW-DF2 its top was over 0.1 eV lower (about 14% of a typical barrier) in 24, and that much higher in 11. Only 10 of the lower ones were converged saddles that lead to the products, and those were at most 0.5 eV lower.", "As a test of the program alone, VASP made r²SCAN+rVV10 single points on the same structures for 1099 steps of smaller fragments without spin. Its barriers differed from our DFT code's by a mean 0.004 eV (0.6% of their mean size), and by at most 0.03."], "outcome": "The top is a saddle that was converged on DFT's forces, with a negative curvature along its mode. DFT relaxations from its two sides gave the structures before and after it. Those could stop at 0.05 eV/Å, so either may be a shelf and no true minimum.", "top_above_the_reactants_eV": {"rev-vdW-DF2": 1.58, "r²SCAN+rVV10": 1.7, "optB88-vdW": 1.63, "RPBE": 1.57, "range": "0.13 eV, 8% of their mean size (0.12 eV without RPBE)"}, "reaction_energy_eV": {"rev-vdW-DF2": 0.57, "r²SCAN+rVV10": 0.6, "optB88-vdW": 0.58, "RPBE": 0.54, "range": "0.06 eV, 10% of their mean size (0.03 eV without RPBE)", "signs": "agree"}, "rates": {"about": "By transition-state theory, at kT/h over the highest in free energy of the top and the two sides, with no tunnelling, diffusion or count of equivalent paths. Where two fragments meet, a constant is per site, and is to be multiplied by both coverages. The adsorbate's atoms vibrate harmonically on a rigid slab, with imaginary modes and those under 50 cm⁻¹ raised to that, which understates the entropy of what is loosely bound.", "°C": [200, 300, 400], "forward": {"rev-vdW-DF2_zero_point_change_to_the_top_eV": -0.15, "rev-vdW-DF2_prefactor_over_the_top_at_300_°C_per_s": "1.0e+13", "log10_rate_constant_per_s": {"rev-vdW-DF2": [-2.3, 0.4, 2.4], "r²SCAN+rVV10": [-3.6, -0.6, 1.5], "optB88-vdW": [-2.9, 0.0, 2.0], "RPBE": [-2.3, 0.5, 2.4], "range": [1.3, 1.1, 0.9], "range_without_RPBE": [1.3, 1.0, 0.9]}}, "backward": {"rev-vdW-DF2_zero_point_change_to_the_top_eV": -0.14, "rev-vdW-DF2_prefactor_over_the_top_at_300_°C_per_s": "4.3e+12", "log10_rate_constant_per_s": {"rev-vdW-DF2": [3.3, 5.0, 6.1], "r²SCAN+rVV10": [2.4, 4.2, 5.4], "optB88-vdW": [2.9, 4.6, 5.8], "RPBE": [3.1, 4.8, 6.0], "range": [0.9, 0.8, 0.7], "range_without_RPBE": [0.9, 0.8, 0.7]}}}, "in_rev-vdW-DF2": {"apart": {"CHC(CF3)O*": "C to 3 Ru; C to 1 Ru; O to 1 Ru", "O*": "O to 3 Ru", "CC(CF3)O*": "C to 3 Ru; C to 1 Ru; O to 1 Ru", "OH*": "O to 3 Ru"}, "along_the_path": {"before": {"eV_against_the_top_on_the_structures_mesh": -1.46, "parting_C1–H2_Å": 1.1, "forming_H2–O9_Å": 2.57, "bonded": "C to 2 Ru; C to 1 Ru; O to 1 Ru; O to 3 Ru"}, "top": {"eV_against_the_top_on_the_structures_mesh": 0.0, "parting_C1–H2_Å": 1.49, "forming_H2–O9_Å": 1.28, "bonded": "C to 3 Ru; H to 1 Ru; C to 1 Ru; O to 1 Ru; O to 3 Ru"}, "after": {"eV_against_the_top_on_the_structures_mesh": -0.9, "parting_C1–H2_Å": 3.22, "forming_H2–O9_Å": 0.98, "bonded": "C to 3 Ru; C to 1 Ru; O to 1 Ru; O to 3 Ru"}}, "at_the_top": {"bonds_to_the_slab_Å": {"C1–Ru(s)": [2.01, 2.14, 2.15], "H2–Ru(s)": [1.99], "C3–Ru(s)": [2.22], "O4–Ru(s)": [2.08], "O9–Ru(s)": [2.05, 2.12, 2.22]}, "own_bonds_Å": {"C1–C3": 1.46, "C3–O4": 1.34, "C3–C5": 1.53, "C5–F6": 1.35, "C5–F7": 1.36, "C5–F8": 1.35}, "bader_charge_e": -1.62, "bader_charges_e": {"C1": -0.58, "H2": 0.42, "C3": 0.58, "O4": -0.99, "C5": 1.76, "F6": -0.61, "F7": -0.64, "F8": -0.63, "O9": -0.92}, "work_function_eV": {"clean": 5.3, "with_it": 5.78}, "d_band_centre_of_the_bonded_atoms_when_clean_eV": -1.46, "largest_move_of_a_slab_atom_Å": 0.12, "wavenumbers_cm-1": "1658i 42 51 59 142 172 206 249 265 318 372 394 444 448 489 531 613 623 659 772 852 1068 1077 1089 1134 1246 1350", "structure_Å": "C1 0.00 0.00 1.36; H2 -0.63 1.27 1.82; C3 0.80 -1.00 2.07; O4 0.45 -2.29 2.05; C5 1.66 -0.62 3.27; F6 0.98 -0.81 4.42; F7 2.04 0.68 3.23; F8 2.79 -1.37 3.33; O9 -1.28 2.32 1.47; Ru(s) 1.53 -0.64 0.01; Ru(s) 0.20 1.71 0.07; Ru(s) -1.32 -0.70 0.02; Ru(s) 0.16 -2.96 0.10; Ru(s) -1.20 4.04 0.07; Ru(s) -2.63 1.70 0.05"}}, "run_times": ["a search for a fragment's poses with the learned potential PET-MAD (72 atoms): 627 s on 16 vCPUs (Intel Xeon).", "a search for a step's saddles with the learned potential PET-MAD (73 atoms): 1,226 s on 16 vCPUs (Intel Xeon).", "rev-vdW-DF2 search for a saddle and its ends in our DFT code, with the learned potential PET-MAD choosing the steps (73 atoms): 502 s on 16 vCPUs (AMD EPYC).", "rev-vdW-DF2 relaxation of a slab in our DFT code (64 atoms): 29 s on 16 vCPUs (AMD EPYC).", "rev-vdW-DF2 single point on a slab in our DFT code, with a search for lower electronic states, 3 runs (64 to 73 atoms): 18 to 879 s each on 16 vCPUs (AMD EPYC, Intel Xeon).", "r²SCAN+rVV10 single point on a slab in our DFT code, with a search for lower electronic states, 2 runs (64 to 73 atoms): 115 to 334 s each on 16 vCPUs (AMD EPYC, Intel Xeon).", "optB88-vdW single point on a slab in our DFT code, with a search for lower electronic states, 2 runs (64 to 73 atoms): 35 to 240 s each on 16 vCPUs (AMD EPYC, Intel Xeon).", "RPBE single point on a slab in our DFT code, with a search for lower electronic states, 2 runs (64 to 73 atoms): 31 to 168 s each on 16 vCPUs (AMD EPYC, Intel Xeon).", "searches for saddles and their ends with a learned potential, and not DFT (73 atoms): 11 s on one shared H100.", "rev-vdW-DF2 force constants of an adsorbate by finite differences in our DFT code, 2 runs (73 atoms): 475 to 482 s each on 16 vCPUs (AMD EPYC, Intel Xeon)."]}